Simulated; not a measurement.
{"formula": "AgBi2SbTe4", "space_group": "P2/m", "property": "optical response and colour of a metal", "method": {"name": "r²SCAN+rVV10", "program": "dft", "known_error": "In our tests on 21 metals, its reflectance near 633 nm missed the measured one by 4 percentage points in the median, but by 19 to 28 in copper, TiN and AuAl₂, and in an earlier test by 38 in VN."}, "notes": ["The spectrum is that of independent particles, without local fields or spin–orbit coupling. The free electrons' damping isn't calculated, but taken as 0.1 eV. The transitions between bands are smeared by 0.1 eV, and their lifetimes, which would smooth peaks and dips, are left out.", "A reflectance is a flat surface's at normal incidence, and the colour is that of its mirror reflection in daylight. They and ε are means over polarisations. The film is free-standing and has that mean ε, and the sunlight is AM1.5G. The sphere is far smaller than the wavelength, and a value for a range is a mean over photon energy.", "The lowest plasmon is taken as the first energy at which ε₁ rises through zero with an ε₂ under 2, or under 5 if that zero is sharp. The strongest peak of energy loss can lie far higher. Over 8 eV ε₁ often grazes zero, so the plasmon can be many eV wide, and another zero could have counted. Its energy hasn't been tested against measurement."], "caution": "The crystal's structure or ground state is in some doubt; see the notes after the results.", "structure": {"cell": {"a": 7.647, "b": 4.333, "c": 7.742, "beta": 108.35}, "sites": [["Ag", "1a", 0, 0, 0], ["Bi", "1f", 0, 0.5, 0.5], ["Bi", "1g", 0.5, 0, 0.5], ["Sb", "1e", 0.5, 0.5, 0], ["Te", "2m", 0.2486, 0, 0.7613], ["Te", "2n", 0.2414, 0.5, 0.2361]], "relaxed_in": "r²SCAN+rVV10", "starting_structure": "a calculated one from the Alexandria database"}, "values": {"unscreened_plasma_energy_of_free_electrons_eV": 6.25, "least_unscreened_plasma_energy_over_polarisations_eV": 6.03, "polarisation_of_plasmon_and_onset": "none, as they are those of the mean ε", "lowest_plasmon_eV": 15.76, "interband_onset_eV": null, "reflectance_percent": {"450 nm": 77, "550 nm": 74, "633 nm": 72, "650 nm": 71}, "permittivity_at_633_nm": {"ε1": -18, "ε2": 34}, "interband_ε2": {"0.5 eV": 63, "0.75 eV": 19, "1 eV": 16, "1.25 eV": 36, "1.5 eV": 41, "2 eV": 32, "3 eV": 9.3, "5 eV": 1.6}, "plasmonic_quality_−ε1/ε2_at_633_nm": 0.52, "colour_CIELAB": {"L*": 89, "a*": 0, "b*": -2, "C*": 2}, "sunlight_absorbed_by_an_opaque_piece_percent": 27, "daylight_through_a_10_nm_film_percent": 13, "width_of_hyperbolic_range_eV": 0.0, "absorption_of_a_small_sphere_in_water_um2_per_um3": {"400 to 700 nm": 8.6, "700 to 1350 nm": 3.9}, "mean_interband_ε2_from_800_to_2500_nm": 30}, "ground_state": {"method": "r²SCAN+rVV10", "program": "dft", "energy_above_hull_meV_per_atom": 103, "magnetic_order": "none"}, "notes_on_the_results": {"notes": ["The free electrons' plasma energy is 6.25 eV (6.6 at 41° from c, 6.1 at 23° from a and 6.0 along b). The mean ε₁ first rises through zero at 1.18 eV, but with an ε₂ of 33 that is too damped to count as a plasmon. The lowest zero that is sharp, or has little loss, is the plasmon at 15.76 eV.", "Up to 8 eV, the mean ε₂ of the transitions between bands has local peaks of 42 at 1.4 eV and 5.2 at 6.8 eV. It is already over 1 at 0.3 eV, the lowest energy that is looked at, so no onset is given. A clear window, in which it stays under 1 just above the plasmon, is looked for only where the plasmon lies under 5 eV.", "At 633 nm, depending on the polarisation, the reflectance runs from 71 to 74%, a contrast of 4 points by the unrounded values.", "Between 0.5 and 5 eV, a small sphere of it in water absorbs with its most prominent peak at 4.80 eV, where its cross-section for each volume is 247 μm² per μm³ and ε is −3.7 + 1.8i for the polarisation that absorbs most. The sphere's plasmon needs ε₁ near −3.5 and a small ε₂.", "From 5.45 eV to 6.00 eV, ε₁ is negative for one polarisation and positive for another, and that is the widest of several such stretches. But to count as hyperbolic it has to be larger in size than ε₂ in both, and no such range is 0.05 eV wide. Within that stretch it comes nearest at 5.83 eV, where ε is −0.55 + 1.8i at 39° from c and 0.64 + 2.3i at 21° from a.", "The remaining notes are on the crystal's structure and ground state.", "Spin–orbit coupling takes the ground state's density of states at the Fermi level from 0.50 to 0.30 per eV per atom. So large a change may come from a sharp peak, and is then unreliable."]}, "run_times": {"this_property": ["r²SCAN+rVV10 single point with independent-particle optics (8 atoms, 240 k-points, 120-point k-mesh for the optics, 132 bands, k·p interpolation between the k-points): 45 s on 16 vCPUs (AMD EPYC)."]}}